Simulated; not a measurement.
{"formula": "MgHf5", "space_group": "P-62m", "property": "electric field gradients and quadrupole couplings", "method": {"name": "r²SCAN", "program": "dft", "known_error": "In our tests on 74 crystals, 83 quadrupole couplings of various elements lay typically 10% from the measured ones, and within 25% four times in five, though small ones can be far off."}, "notes": ["The gradients are for atoms at rest. Vzz is the tensor's principal value of largest size. A coupling is the size of eQVzz/h, for the isotope's tabulated quadrupole moment Q (Stone, IAEA, INDC(NDS)-0833, 2021). A site's number counts its element's sites in the structure's order.", "Spin–orbit coupling is left out, which can move the gradients at and beside Hf. In our tests it moved some heavy elements' by next to nothing, and Bi's in Bi₂Se₃ by over half."], "caution": "Some of these results are doubtful; see the notes after them.", "values": {"sites": {"Mg": {"Vzz_1e21_V_per_m2": 0.2, "asymmetry": 0.0, "Vzz_axis": "along c", "isotope": "25Mg", "quadrupole_coupling_size_MHz": 0.978, "highest_NQR_line_MHz": 0.294}, "Hf1": {"Vzz_1e21_V_per_m2": 0.51, "asymmetry": 0.0, "isotope": "177Hf", "quadrupole_coupling_size_MHz": 41.3, "highest_NQR_line_MHz": 8.84}, "Hf2": {"Vzz_1e21_V_per_m2": -8.26, "asymmetry": 0.89, "isotope": "177Hf", "quadrupole_coupling_size_MHz": 673, "highest_NQR_line_MHz": 132}}}, "structure": {"cell": {"a": 5.491, "c": 5.074}, "sites": [["Mg", "1a", 0, 0, 0], ["Hf", "2c", "1/3", "2/3", 0], ["Hf", "3g", 0.3293, 0, 0.5]], "relaxed_in": "r²SCAN", "starting_structure": "a calculated one from the Open Quantum Materials Database"}, "ground_state": {"method": "r²SCAN", "program": "dft", "energy_above_hull_meV_per_atom": 71, "magnetic_order": "none"}, "notes_on_the_results": {"notes": ["At Hf1 and Hf2, a coarser mesh of k-points may change the gradient by up to a quarter, or by 0.04 × 10²¹ V/m² where it is small.", "Where the asymmetry is near 1, Vzz's sign and axis say little."]}, "run_times": {"this_property": ["r²SCAN single point with electric field gradients, 2 runs (6 atoms): 35 s (1,872 k-points) and 98 s (3,600 k-points) on 4 vCPUs."]}}